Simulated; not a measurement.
{"formula": "CoTaTe5", "space_group": "Cmcm", "property": "optical response and colour of a metal", "method": {"name": "r²SCAN+rVV10", "program": "dft", "known_error": "In our tests on 21 metals, its reflectance near 633 nm missed the measured one by 4 percentage points in the median, but by 19 to 28 in copper, TiN and AuAl₂, and in an earlier test by 38 in VN."}, "notes": ["The spectrum is that of independent particles, without local fields or spin–orbit coupling. The free electrons' damping isn't calculated, but taken as 0.1 eV. The transitions between bands are smeared by 0.1 eV, and their lifetimes, which would smooth peaks and dips, are left out.", "A reflectance is a flat surface's at normal incidence, and the colour is that of its mirror reflection in daylight. They and ε are means over polarisations. The film is free-standing and has that mean ε, and the sunlight is AM1.5G. The sphere is far smaller than the wavelength, and a value for a range is a mean over photon energy. The dip is the lowest clear local minimum from 390 to 750 nm, and its place is only rough.", "Local fields would change ε most for light polarised perpendicular to its layers.", "The lowest plasmon is taken as the first energy at which ε₁ rises through zero with an ε₂ under 2, or under 5 if that zero is sharp. The strongest peak of energy loss can lie far higher. Over 8 eV ε₁ often grazes zero, so the plasmon can be many eV wide, and another zero could have counted. Its energy hasn't been tested against measurement."], "values": {"unscreened_plasma_energy_of_free_electrons_eV": 2.86, "least_unscreened_plasma_energy_over_polarisations_eV": 1.91, "polarisation_of_plasmon_and_onset": "along a", "lowest_plasmon_eV": 18.5, "interband_onset_eV": null, "reflectance_percent": {"450 nm": 41, "550 nm": 42, "633 nm": 44, "650 nm": 44}, "permittivity_at_633_nm": {"ε1": 5.8, "ε2": 15}, "dip_in_reflectance": {"wavelength_nm": 510, "reflectance_percent": 39}, "interband_ε2": {"0.5 eV": 31, "0.75 eV": 23, "1 eV": 22, "1.25 eV": 17, "1.5 eV": 13, "2 eV": 15, "3 eV": 12, "5 eV": 8.1}, "colour_CIELAB": {"L*": 71, "a*": 2, "b*": 2, "C*": 3}, "sunlight_absorbed_by_an_opaque_piece_percent": 54, "daylight_through_a_10_nm_film_percent": 34, "width_of_hyperbolic_range_eV": 0.0, "absorption_of_a_small_sphere_in_water_um2_per_um3": {"400 to 700 nm": 13, "700 to 1350 nm": 6.5}, "mean_interband_ε2_from_800_to_2500_nm": 20}, "structure": {"cell": {"a": 3.628, "b": 13.151, "c": 15.265}, "sites": [["Co", "4a", 0, 0, 0], ["Ta", "4c", 0, 0.4826, 0.25], ["Te", "4c", 0, 0.8219, 0.25], ["Te", "8f", 0, 0.0955, 0.1424], ["Te", "8f", 0, 0.3915, 0.071]], "relaxed_in": "r²SCAN+rVV10", "starting_structure": "a calculated one, made by putting other elements into a structure from the Materials Project or the Crystallography Open Database and relaxing it with the learned potential PET-OMat"}, "ground_state": {"method": "r²SCAN+rVV10", "program": "dft", "energy_above_hull_meV_per_atom": 25, "magnetic_order": "none"}, "notes_on_the_results": {"notes": ["The free electrons' plasma energy is 2.86 eV (4.1 along a, 2.1 along b and 1.9 along c). The plasmon is given for light polarised along a, where the crystal conducts best. That polarisation's ε₁ first rises through zero at 0.91 eV, but with an ε₂ of 23 that is too damped to count as a plasmon. The lowest zero that is sharp, or has little loss, is the plasmon at 18.50 eV.", "For light polarised along a, the ε₂ of the transitions between bands is already over 1 at 0.3 eV, the lowest energy that is looked at, so no onset is given. A clear window, in which it stays under 1 just above the plasmon, is looked for only where the plasmon lies under 5 eV.", "At 633 nm, by axis, ε is 2.9 + 17i along a, 7.8 + 8.0i along b and 6.8 + 21i along c. Depending on the polarisation, it reflects 49% along a, 33% along b and 50% along c, a contrast of 18 points by the unrounded values.", "The absorption of a small sphere of it in water has no strong, clear peak between 0.5 and 5 eV, but rises to 56 μm² per μm³ by 5 eV. The sphere's plasmon needs ε₁ near −3.5 and a small ε₂.", "From 3.82 eV to 5.85 eV, ε₁ is negative for one polarisation and positive for another, and that is the widest of several such stretches. But to count as hyperbolic it has to be larger in size than ε₂ in both, and no such range is 0.05 eV wide. Within that stretch it comes nearest at 4.40 eV, where ε is −2.0 + 9.6i along a, 2.7 + 11i along b and −0.98 + 10i along c."]}, "run_times": {"this_property": ["r²SCAN+rVV10 single point with independent-particle optics (14 atoms, 225 k-points, 232 bands, k·p interpolation between the k-points): 61 s on 16 vCPUs (AMD EPYC)."]}}